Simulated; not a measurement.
{"formula": "Y2FeCuC", "space_group": "P4/mmm", "property": "altermagnetism and spin splitting", "method": {"name": "r²SCAN", "program": "dft", "known_error": "Its classing of a given order agreed with a second analysis for all 137 antiferromagnets in our tests, so it is as sure as the calculated order and structure."}, "notes": ["In the calculated order, spins are opposed in all of the Fe–Fe pairs at 3.69 Å and in none at 4.94 Å. The real crystal's pattern can be another.", "The remaining notes are on the crystal's structure and ground state.", "r²SCAN puts the magnetic metals Cr, Fe and Co too low in energy beside many of their compounds, so one that has been made can seem unstable, most of all where that element is among its competing phases.", "r²SCAN can give a metal moments that are too large, or that the real one lacks, and can choose the wrong order."], "values": {"is_altermagnet": false, "largest_spin_moment_within_a_sphere_μB": 1.92}, "structure": {"cell": {"a": 4.939, "c": 3.695}, "sites": [["Y", "2e", 0, 0.5, 0.5], ["Fe", "1a", 0, 0, 0], ["Cu", "1c", 0.5, 0.5, 0], ["C", "1b", 0, 0, 0.5]], "relaxed_in": "r²SCAN", "starting_structure": "a calculated one from the Alexandria database"}, "ground_state": {"method": "r²SCAN", "program": "dft", "energy_above_hull_meV_per_atom": 26, "magnetic_order": "antiferromagnetic"}, "notes_on_the_results": {"notes": ["It isn't an altermagnet, since a translation takes one spin's atoms to the other's, which makes the two spins' bands the same at every k-point. None of the orders that were searched is one."]}}